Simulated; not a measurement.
{"formula": "La2ZnIrO6", "space_group": "P2_1/c", "property": "refractive index and optical absorption", "method": {"name": "r²SCAN by independent particles, moved to HSE06's gap, without excitons, local fields, phonons or spin–orbit coupling", "program": "dft", "known_error": "We have no test on magnets, and in our tests on 54 other crystals with direct gaps over 1.2 eV, it missed the refractive index measured below the gap by 3% on average."}, "notes": ["Spin–orbit coupling, which is left out, may change the gap and this spectrum.", "The onsets share the error of HSE06's gap. In our one test on a magnet of a 4d or 5d metal HSE06's gap was about 2 eV wider than the measured one, and in 44 magnetic insulators of 3d metals it missed by 0.7 eV on average.", "Coordinates of k are in the reciprocal axes of the conventional cell.", "The remaining notes are on the crystal's structure and ground state.", "The ground state's two gaps alone don't show whether spin–orbit coupling has inverted the bands.", "The magnetic orders were compared without spin–orbit coupling, which is strong on Ir, and can change which is lowest.", "r²SCAN can choose the wrong magnetic order, or give one to a crystal that really has none."], "caution": "Some of these results are doubtful; see the notes after them.", "values": {"refractive_index_at_long_wavelengths": 2.5, "electronic_permittivity": 6.24, "refractive_index_at_589_nm": 1.67, "refractive_index_at_589_nm_by_polarisation": {"along b": 1.5, "at 8° from c": 1.72, "nearly perpendicular to the bc plane": 1.77}, "birefringence_at_long_wavelengths": 0.144, "birefringence_at_589_nm": 0.268, "abbe_number": null, "onset_of_direct_absorption_at_1_per_μm_eV": 1.47, "onset_above_band_gap_eV": 0.04, "onset_of_direct_absorption_at_10_per_μm_eV": 1.57, "direct_absorption_at_589_nm_per_μm": 2.9, "efficiency_of_an_ideal_solar_cell_0.5_μm_thick_by_direct_absorption_percent": 21.6}, "structure": {"cell": {"a": 5.592, "b": 5.72, "c": 9.633, "beta": 125.12}, "sites": [["La", "4e", 0.2349, 0.0521, 0.7487], ["Zn", "2a", 0, 0, 0], ["Ir", "2d", 0.5, 0, 0.5], ["O", "4e", 0.1552, 0.2053, 0.4515], ["O", "4e", 0.2586, 0.7132, 0.4544], ["O", "4e", 0.3429, 0.0192, 0.2543]], "relaxed_in": "r²SCAN", "starting_structure": "a calculated one from the Materials Project"}, "ground_state": {"method": "r²SCAN", "program": "dft", "energy_above_hull_meV_per_atom": 12, "magnetic_order": "ferromagnetic", "kind_of_order_is_decided_in_this_method": false}, "notes_on_the_results": {"notes": ["Every transition is moved up by 1.24 eV, which makes the least direct gap 1.45 eV, as in HSE06. The band gap in HSE06 is 1.43 eV, and without phonons nothing is absorbed between the two.", "The transition across r²SCAN's least direct gap, at a point near k = (0.5, 0.4, 0), is forbidden or nearly so: its Kane energy 2|p|²/m is under 0.01 eV. No transition at that point up to 3.0 eV higher has a mean Kane energy of 1 eV.", "The polarisations' onsets lie close together: their spread, from where one reaches 1 per μm to where all do, is 0.07 eV.", "Up to 8 eV, the mean ε₂, smoothed, has peaks of 7.0 at 1.7 eV, 2.3 at 3.5 eV, 2.0 at 4.4 eV and 6.1 at 7.5 eV.", "Light of 589 nm lies above the direct gap, so the index there is the real part of a complex one, which we haven't tested and which can change fast with the wavelength. The mean index rises by 0.5856 from 656 to 486 nm, for an Abbe number of 1.2, which doesn't count, since the crystal absorbs at or near those wavelengths.", "Sunlight (AM1.5G) offers 31.8 mA/cm² above the band gap of 1.43 eV, of which a film 500 nm thick on a mirror, with no reflection at its front, absorbs 21.0. With only the radiative loss of a perfect absorber with that gap, a film's efficiency would be 21.6%. That is as uncertain as the absorption near the edge.", "The shift exceeds the gap that it corrects, so the strength of the absorption near the edge is uncertain. Where that absorption is strong, the index is uncertain too, even at long wavelengths. In a magnet one shift for all transitions is crude, and those within an ion's own shell, which colour many such crystals, are missing. If p, d or f levels of Ir form a band edge, spin–orbit coupling mixes them, which can brighten a weak or forbidden transition, though not one that parity forbids. r²SCAN misplaces the f levels of La, so the transitions from or to them are unreliable.", "HSE06 can hold up moments and open a false gap in a compound of a 4d or 5d metal that is really a metal, as many ruthenates and molybdates are.", "The remaining notes are on the crystal's structure and ground state.", "The magnetic order is undecided, since the lowest states are too close to rank with confidence.", "The gap depends on the order: in r²SCAN and on the same k-points, another state, with opposed spins and no net moment, has a gap that is 0.16 eV wider.", "Without a U, the gap in r²SCAN of a compound with moments on an open d shell can be several times too narrow."]}, "run_times": {"this_property": ["HSE06 single point with band energies (20 atoms, 36 k-points, bands at 4 k-points, spin-polarised): 4.8 min on 16 vCPUs (AMD EPYC).", "r²SCAN single point with independent-particle optics, 2 runs (20 atoms, 160 k-points, spin-polarised): 45 s (1 k-point for the optics, 82 empty bands) and 14 min (115 empty bands) on 16 vCPUs (AMD EPYC).", "Together these used 5.2 vCPU-hours."]}}